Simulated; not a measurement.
{"formula": "Cs2RbInBi2", "space_group": "Ibam", "property": "relaxed structure and formation energy", "method": {"name": "r²SCAN+rVV10", "program": "dft"}, "notes": ["The values with spin–orbit coupling rest on a further run, with no atom moved. All the others leave it out.", "The hull is built from a list of measured and predicted phases of these elements, in the same method. Most of those were relaxed by a learned potential and then loosely by DFT, which in a few left the potential's cell as it was.", "Without spin–orbit coupling, which lowers free atoms of Tl, Pb, Bi and Po, the cohesive energy is too high.", "The formation energy is relative to bcc Cs, bcc Rb, fcc In and rhombohedral Bi.", "Our list of phases has no other structure of this formula, so none was compared.", "Its two gaps alone don't show whether spin–orbit coupling has inverted the bands.", "Without spin–orbit coupling, the gap in r²SCAN+rVV10 of a compound of Pb, Bi or Po can be far wider than the real one, as it is in PbTe and Bi₂Te₃.", "With spin–orbit coupling a gap in r²SCAN+rVV10 is usually too narrow, unless the bands are inverted, so it needn't be nearer the real one than the gap without."], "caution": "Some of these results are doubtful; see the notes after them.", "values": {"formation_energy_eV_per_atom": -0.536, "energy_above_hull_meV_per_atom": 0, "cohesive_energy_eV_per_atom": 2.22, "band_gap_eV": 0.53, "gap_is_direct": false, "least_direct_gap_eV": 0.57, "density_g_per_cm3": 5.31, "volume_Å3_per_atom": 46.11, "magnetic_order": "none", "formation_energy_with_spin_orbit_eV_per_atom": -0.535, "band_gap_with_spin_orbit_eV": 0.19, "least_direct_gap_with_spin_orbit_eV": 0.25, "dimensions_of_bonding": 3, "is_polar": false, "nearest_neighbours_Å": {"In–Bi": 3.01, "Rb–Bi": 3.66, "Cs–Bi": 3.82}, "neighbours": {"Cs": "5 Bi at 3.82 to 4.51 Å, 2 In at 3.99 Å, 2 Rb at 4.10 Å and 2 Cs at 4.74 Å [1 more Bi at 5.01 Å]", "Rb": "4 Bi at 3.66 Å, 2 Rb at 3.88 Å and 4 Cs at 4.10 Å", "In": "4 Bi at 3.01 Å, 2 In at 3.88 Å and 4 Cs at 3.99 Å", "Bi": "2 In at 3.01 Å (80° apart), 2 Rb at 3.66 Å and 4 Cs (1 at 3.82, 1 at 3.97 and 2 at 4.08 Å) [1 more Cs at 4.51 Å]"}, "lowest_mixture_of_other_formulas": [{"formula": "Cs7In4Bi6", "space_group": "P-1", "share_of_atoms": 0.515, "formation_energy_eV_per_atom": -0.53, "structure_is_from": "the Materials Project"}, {"formula": "Rb6InBi3", "space_group": "P2_1/m", "share_of_atoms": 0.253, "formation_energy_eV_per_atom": -0.506, "structure_is_by_analogy": true}, {"formula": "Cs6InBi3", "space_group": "P2_1/m", "share_of_atoms": 0.202, "formation_energy_eV_per_atom": -0.579, "structure_is_by_analogy": true}, {"formula": "RbBi", "space_group": "P2_1/c", "share_of_atoms": 0.03, "formation_energy_eV_per_atom": -0.483, "structure_is_from": "the Materials Project"}], "energy_above_that_mixture_meV_per_atom": -4}, "structure": {"cell": {"a": 8.485, "b": 16.808, "c": 7.76}, "sites": [["Cs", "8j", 0.2374, 0.3309, 0], ["Rb", "4a", 0, 0, 0.25], ["In", "4b", 0.5, 0, 0.25], ["Bi", "8j", 0.1895, 0.5978, 0]], "relaxed_in": "r²SCAN+rVV10", "before_relaxation": {"source": "a calculated one from the Alexandria database", "space_group": "Ibam", "cell": {"a": 8.895, "b": 17.026, "c": 7.938}, "sites": [["Cs", "8j", 0.2134, 0.3282, 0], ["Rb", "4a", 0, 0, 0.25], ["In", "4b", 0.5, 0, 0.25], ["Bi", "8j", 0.1905, 0.594, 0]]}}, "notes_on_the_results": {"notes": ["DFT reaches this structure both by itself and after a learned potential has taken the relaxation's first steps. No distortion of lower symmetry was looked for, except any that an order of spins or orbitals brings, so the crystal may be unstable against one.", "With a gap as narrow as this crystal's, r²SCAN+rVV10 can put the wrong valley lowest, as it does in Ge.", "The relaxed crystal is itself among the listed phases, one from Alexandria.", "No moments survive from a start with parallel spins.", "The band gap is indirect, from a point near k = (0, 0.5, 0) to Γ. At their nearest, the two edges' k-points lie 0.19 Å⁻¹ apart. The least direct gap lies at Γ. Here k is in the reciprocal axes of the conventional cell."], "on_the_method": {"known_error": "On compounds with a large volume per atom in our tests, it missed measured formation enthalpies by 0.06 eV per atom and volumes by 1.7% on average. Its competing phases and elements may have used any of our builds. Put on one zero, their energies agreed within 0.13 meV per atom in nine of ten, but about one magnetic run in fifty ended in another state."}}, "run_times": {"relaxation_and_ground_state": ["The learned potential PET-MAD, first guess at the structure, which DFT may not use (12 atoms): 17 s on 4 vCPUs (AMD EPYC).", "r²SCAN+rVV10 single point, 3 runs (12 atoms): from 9 s (32 k-points) to 36 s (16 k-points, spin-polarised) on 4 vCPUs, summing to 71 s.", "r²SCAN+rVV10 relaxation, 2 runs (12 atoms): 6 s (75 k-points, 2 steps) and 11 s (32 k-points, 7 steps) on 16 vCPUs (AMD EPYC).", "r²SCAN+rVV10 relaxation (12 atoms, 16 k-points, 5 steps): 28 s on 4 vCPUs (AMD EPYC).", "r²SCAN+rVV10 single point with band energies (12 atoms, 48 k-points, bands at 63 k-points): 24 s on 16 vCPUs (Intel Xeon).", "r²SCAN+rVV10 single point with band energies (12 atoms, 48 k-points, bands at 11 k-points): 39 s on 4 vCPUs (Intel Xeon).", "r²SCAN+rVV10+SOC single point with band energies, 2 runs (12 atoms, 32 k-points): 17 s (bands at 12 k-points) and 27 s (with a search for the band edges over many further k-points) on 16 vCPUs.", "Together these used 33 vCPU-minutes."]}}